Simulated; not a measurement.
{"formula": "Te", "space_group": "C2/m", "property": "electron–phonon coupling and superconductivity", "method": {"name": "An attempt at harmonic phonons and their coupling to the electrons by linear response in r²SCAN, without spin–orbit coupling", "program": "dft", "known_error": "In our tests, several metals that have been made had an imaginary phonon in PBEsol, and of the 48 that didn't, three had one in r²SCAN."}, "notes": ["The second relaxation and the linear response have no dispersion forces."], "structure": {"cell": {"a": 7.538, "b": 4.272, "c": 5.968, "beta": 90.81}, "sites": [["Te", "2a", 0, 0, 0], ["Te", "4i", 0.3119, 0, 0.3381]], "relaxed_in": "r²SCAN+rVV10", "starting_structure": "a calculated one from the Materials Project"}, "values": {"electron_phonon_coupling_lambda": null, "superconducting_temperature_K": null}, "ground_state": {"method": "r²SCAN+rVV10", "program": "dft", "energy_above_hull_meV_per_atom": 58, "magnetic_order": "none"}, "notes_on_the_results": {"notes": ["No value is given. In r²SCAN it has an imaginary harmonic phonon, of 12.0i meV at Γ. The crystal may distort, or be held by its atoms' own motion, or the functional may be wrong. In that phonon, Te has 100% of the atoms' mean square displacement. That displacement is 100% along b. Of the mean square motion between Te and its nearest neighbours (Te), 41% is along the bonds and the rest across them. The run stops at the first phonon past about 2.5i meV, so any that it hadn't reached may be more strongly imaginary. For the linear response, the crystal was first relaxed again in r²SCAN, where its volume is 2.2% larger.", "The remaining notes are on the crystal's structure and ground state.", "The crystal lies 58 meV per atom above another structure of this formula, a measured one (COD 9008580) in space group P3_221, whose strongest bonds, judged by their lengths, form chains.", "Spin–orbit coupling takes the ground state's density of states at the Fermi level from 0.16 to 0.20 per eV per atom."]}, "run_times": {"this_property": ["r²SCAN single point (3 atoms, 96 k-points): 5 s on 4 vCPUs (AMD EPYC).", "r²SCAN relaxation (3 atoms, 400 k-points, 7 steps): 20 s on 4 vCPUs (AMD EPYC).", "r²SCAN relaxation (3 atoms, 2,560 k-points, 5 steps): 22 s on 16 vCPUs (AMD EPYC).", "r²SCAN DFPT electron–phonon coupling with its ground state, Boltzmann resistivity and Eliashberg equations, stopped early after an imaginary phonon (3 atoms, 486 k-points, 18-point q-mesh): 2.1 min on 60 vCPUs (Intel Xeon).", "Together these used 2.2 vCPU-hours."]}}